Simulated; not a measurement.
{"formula": "FeSe2", "space_group": "Pnnm", "property": "lattice thermal conductivity", "of": {"temperature_K": 600}, "method": {"name": "the phonons' Boltzmann equation with three-phonon, four-phonon and isotope scattering, and wave-like tunnelling between branches, on forces from r²SCAN", "program": "The DFT code, phono3py 4.13 and FourPhonon 1.3, with our own scripts for the force constants", "known_error": "In our test of r²SCAN near 300 K on 44 crystals that are bonded in three dimensions, it lay typically 13% above single crystals' measured values and 50% above polycrystals', and one in ten was off by a factor of 2."}, "notes": ["The conductivity is a mean over directions, for the perfect lattice as it is at 0 K, whether or not that survives to this temperature.", "The force constants were fitted to the forces in 156 randomly displaced supercells, with Born charges found by perturbation theory with r²SCAN.", "The strongest bonds set the cubic forces' share, which says little of a loosely held atom.", "The carriers' medians are weighted by the heat that each mode carries, and that of the free path needn't be the product of the other two. These medians follow whichever modes still carry the heat, so more scattering can raise them.", "Branches are counted from the lowest at each wavevector.", "The phonons' mesh has 2,431 wavevectors, and a listed mode's share of the heat is that of all its equivalent wavevectors together. The modes nearest Γ also stand for the longer waves that the mesh misses, so their shares, and those of the lowest frequencies, depend on the mesh.", "Tunnelling between branches is in the conductivity, and is left out of the shares of the heat and of the medians.", "The grains' walls are taken to scatter every phonon. The values by axis within one grain have the bulk crystal's tunnelling.", "Wavevectors q are in the reciprocal axes of the conventional cell."], "values": {"conductivity_W_per_m_K": 14, "conductivity_by_axis_W_per_m_K": {"a": 14, "b": 12, "c": 15}, "isotopically_pure_conductivity_W_per_m_K": 15, "conductivity_in_100_nm_grains_W_per_m_K": 10, "conductivity_by_axis_within_one_100_nm_grain_W_per_m_K": {"a": 11, "b": 9.4, "c": 11}, "frequency_below_which_heat_is_carried_in_100_nm_grains_cm-1": {"50%": 132, "90%": 209}, "percent_of_heat_by_the_lowest_three_branches_in_100_nm_grains": 60, "lattice_thermal_diffusivity_mm2_per_s": 5.6, "isochoric_heat_capacity_MJ_per_m3_K": 2.46, "heat_carriers": {"median_free_path_nm": 22, "median_speed_km_per_s": 2.9, "median_lifetime_ps": 7.6, "percent_of_heat_capacity_that_carries_half_the_heat": 5.5}, "frequency_below_which_heat_is_carried_cm-1": {"50%": 120, "90%": 202}, "percent_of_heat_by_frequency_cm-1": {"0 to 50": 15, "50 to 75": 10, "75 to 100": 13, "100 to 125": 15, "125 to 150": 15, "150 to 175": 12, "175 to 200": 10, "200 to 225": 5, "225 to 250": 2, "over 250": 3}, "percent_of_heat_by_branch": {"1": 26, "2": 18, "3": 22, "4": 7, "5": 7, "6": 4, "7 to 18": 15}, "modes_that_carry_the_most_heat": [{"branch": 3, "at": "q = (0, 0, 1/17)", "equivalent_wavevectors": 2, "frequency_cm-1": 32, "speed_km_per_s": 5.8, "lifetime_ps": 73, "percent_of_heat": 1.2}, {"branch": 3, "at": "q = (0, 1/11, 1/17)", "equivalent_wavevectors": 4, "frequency_cm-1": 43, "speed_km_per_s": 5.7, "lifetime_ps": 38, "percent_of_heat": 1.0}, {"branch": 3, "at": "q = (1/13, 0, 0)", "equivalent_wavevectors": 2, "frequency_cm-1": 31, "speed_km_per_s": 5.8, "lifetime_ps": 58, "percent_of_heat": 0.9}, {"branch": 1, "at": "q = (1/13, 0, 1/17)", "equivalent_wavevectors": 4, "frequency_cm-1": 25, "speed_km_per_s": 3.3, "lifetime_ps": 100, "percent_of_heat": 0.9}, {"branch": 1, "at": "q = (1/13, 1/11, 1/17)", "equivalent_wavevectors": 8, "frequency_cm-1": 32, "speed_km_per_s": 3.4, "lifetime_ps": 44, "percent_of_heat": 0.8}, {"branch": 3, "at": "q = (0, 1/11, 0)", "equivalent_wavevectors": 2, "frequency_cm-1": 35, "speed_km_per_s": 6.5, "lifetime_ps": 38, "percent_of_heat": 0.8}, {"branch": 3, "at": "q = (1/13, 1/11, 1/17)", "equivalent_wavevectors": 8, "frequency_cm-1": 55, "speed_km_per_s": 5.8, "lifetime_ps": 15, "percent_of_heat": 0.7}, {"branch": 3, "at": "q = (1/13, 1/11, 0)", "equivalent_wavevectors": 4, "frequency_cm-1": 46, "speed_km_per_s": 6.1, "lifetime_ps": 20, "percent_of_heat": 0.6}], "heat_capacity_weighted_anharmonic_linewidth_percent_of_frequency": 0.56, "cubic_forces_at_classical_thermal_displacements_percent_of_harmonic": 16, "four_phonon_percent_of_heat_carrying_phonons_scattering": 10, "tunnelling_percent_of_conductivity": 1}, "structure": {"cell": {"a": 4.783, "b": 5.759, "c": 3.583}, "sites": [["Fe", "2a", 0, 0, 0], ["Se", "4g", 0.2133, 0.3697, 0]], "relaxed_in": "r²SCAN", "starting_structure": "a measured one from the Crystallography Open Database"}, "ground_state": {"method": "r²SCAN", "program": "dft", "energy_above_hull_meV_per_atom": 21, "magnetic_order": "none"}, "notes_on_the_results": {"notes": ["The conductivity would be 16% higher without four-phonon scattering, and 2% lower in the relaxation-time approximation.", "Our own correction for the longest sound waves, which phono3py's mesh samples poorly, gives 5% of the conductivity.", "By the fitted force constants, the lowest optical mode at Γ is 153 cm⁻¹, moving the atoms mostly along c, with 66% of its kinetic energy on Se and 34% on Fe; and the lowest mode of the waves that double the cell, at q = (0, 1/2, 0), is 93 cm⁻¹, moving the atoms mostly along c, with 72% of its kinetic energy on Se and 28% on Fe.", "A separate calculation of its harmonic spectrum, by frozen waves, found no imaginary mode at its own wavevectors.", "The remaining notes are on the crystal's structure and ground state.", "At its size, the gap in r²SCAN is typically 20 to 40% too narrow, by our tests, and can be under half the real one."]}, "run_times": {"this_property": ["Drawing of randomly displaced supercells: 1 s on 4 vCPUs (Intel Xeon).", "r²SCAN single point, 158 runs: from 12 s (18 atoms, 18 k-points) to 44 s (30 atoms, 18 k-points) on 4 vCPUs (AMD EPYC), summing to 71 min.", "r²SCAN single point, 2 runs (30 atoms, 40 k-points): 20 to 21 s each on 16 vCPUs (AMD EPYC).", "r²SCAN DFPT permittivity and Born charges with their ground state (6 atoms, 240 k-points, further k-points of its own for the field's response): 11 s on 16 vCPUs (AMD EPYC).", "phono3py and FourPhonon, phonon Boltzmann transport with three-phonon scattering and randomly sampled four-phonon processes, after a fit of force constants to given forces (6 atoms, 2,431 three-phonon q-points): 5.3 min on 16 vCPUs (AMD EPYC).", "Together these used 6.4 vCPU-hours."]}}